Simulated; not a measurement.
{"formula": "Y3Sc2Al3O12", "space_group": "Ia-3d", "property": "relaxed structure and ground state", "method": {"name": "r²SCAN", "program": "ABINIT 10.8.3", "in_general": "The crystal is relaxed with density functional theory in ABINIT, a plane-wave PAW code, using r²SCAN, a meta-GGA functional, with spin. DFT starts from a learned potential's guess (PET-MAD or PET-OMat) where that lies near the starting structure, and from the starting structure too where the guess goes far. A few collinear magnetic orders are tried wherever a moment survives, and the relaxation keeps the starting symmetry unless such an order lowers it. All this is at 0 K, for perfectly ordered crystals, without zero-point energy, spin–orbit coupling, a Hubbard U or long-range dispersion forces. ABINIT's PAW files are the JTH set, which was made with PBE.", "caveats": ["With this program's PAW files, the formation energies of some oxides, nitrides and fluorides lay 0.04 to 0.07 eV per atom from another program's in tests."]}, "structure": {"cell": {"a": 12.336}, "sites": [["Y", "24c", 0.125, 0, 0.25], ["Sc", "16a", 0, 0, 0], ["Al", "24d", 0.375, 0, 0.25], ["O", "96h", 0.0314, 0.0569, 0.6569]], "relaxed_in": "r²SCAN", "starting_structure": "a calculated one from the Materials Project", "before_relaxation": {"space_group": "Ia-3d", "cell": {"a": 12.447}, "sites": [["Y", "24c", 0.125, 0, 0.25], ["Sc", "16a", 0, 0, 0], ["Al", "24d", 0.375, 0, 0.25], ["O", "96h", 0.0313, 0.0565, 0.6568]]}}, "values": {"volume_Å3_per_atom": 11.73, "density_g_per_cm3": 4.46, "formation_energy_eV_per_atom": -3.699, "band_gap_eV": 4.95, "least_direct_gap_eV": 4.95, "magnetic_order": "none"}, "notes_on_the_results": {"notes": ["Relaxed Y₃Sc₂Al₃O₁₂: space group Ia-3d, 80 atoms in the primitive cell, 11.73 Å³ per atom, 4.46 g/cm³", "Neighbours: Y has 8 O (4 at 2.35 and 4 at 2.45 Å). Sc has 6 O at 2.10 Å [ScO₆ octahedron, angles 86 to 94°]. Al has 4 O at 1.77 Å [AlO₄ tetrahedron, angles 99 to 115°]. O has 1 Al at 1.77 Å, 1 Sc at 2.10 Å (Al–O–Sc 126°) and 2 Y at 2.35 and 2.45 Å. The shortest Y–Al distance is 3.08 Å, Y–Sc 3.45 Å, Sc–Al 3.45 Å, Y–Y 3.78 Å and Al–Al 3.78 Å.", "Formation energy: −3.699 eV per atom, from hcp Y (space group P6_3/mmc, ferromagnetic in r²SCAN, unlike the real metal; the moments lower it by about 40 meV per atom), hcp Sc (space group P6_3/mmc, ferromagnetic in r²SCAN, unlike the real metal; the moments lower it by about 40 meV per atom), fcc Al (space group Fm-3m) and O₂ molecules.", "Magnetism: no moments survive from a start with parallel spins.", "Band gap (r²SCAN): 4.95 eV, direct, at Γ."]}, "run_times": {"this_calculation": ["The learned potential PET-MAD, first guess at the structure, which DFT may not use (80 atoms): 20 s on 4 vCPUs (AMD EPYC).", "ABINIT, r²SCAN single point, 2 runs (80 atoms): 15 min (3×3×3 k-mesh) and 27 min (2×2×2 k-mesh, spin-polarised, light settings) on 16 vCPUs (AMD EPYC).", "The learned potential PET-OMat, finite-difference Hessian to precondition DFT's relaxation (80 atoms): 17 s on 4 vCPUs (AMD EPYC).", "ABINIT, r²SCAN relaxation (80 atoms, 2×2×2 k-mesh, 2 steps): 23 min on 16 vCPUs (AMD EPYC).", "ABINIT, r²SCAN single point with band energies (80 atoms, 3×3×3 k-mesh, bands at 10 k-points): 55 min on 16 vCPUs (AMD EPYC).", "Together these used 32 vCPU-hours."]}}